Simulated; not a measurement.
{"formula": "Na6Mn3Cl14", "space_group": "P3", "property": "band gap", "method": {"name": "HSE06, without phonons or spin–orbit coupling", "program": "dft", "known_error": "In our tests on 44 magnetic insulators of 3d metals, HSE06 missed the measured gap, mostly an edge of absorption, by 0.7 eV on average, and was usually too wide."}, "notes": ["The least direct gap is taken within one spin.", "HSE06's band edges were sought on its k-mesh, at points where the ground state's bands lie at or near their edges, and where its own levels pointed to a narrower gap. So a place that symmetry doesn't fix is usually taken from those bands, and is only rough.", "Coordinates of k are in the reciprocal axes of the conventional cell.", "The remaining notes are on the crystal's structure and ground state.", "r²SCAN+U+rVV10 can choose the wrong magnetic order, or give one to a crystal that really has none."], "caution": "The crystal's structure or ground state is in some doubt; see the notes after the results.", "structure": {"cell": {"a": 10.141, "c": 6.403}, "sites": [["Na", "3d", 0.059, 0.4642, 0], ["Na", "3d", 0.2467, 0.21, 0.4954], ["Mn", "1a", 0, 0, 0.0757], ["Mn", "1b", "1/3", "2/3", 0.5878], ["Mn", "1c", "2/3", "1/3", 0.5121], ["Cl", "1a", 0, 0, 0.7109], ["Cl", "1b", "1/3", "2/3", 0.2223], ["Cl", "3d", 0.0376, 0.2275, 0.2351], ["Cl", "3d", 0.1601, 0.7269, 0.756], ["Cl", "3d", 0.4616, 0.1818, 0.7209], ["Cl", "3d", 0.5134, 0.3843, 0.3017]], "relaxed_in": "r²SCAN+U+rVV10 (U = 1.7 eV on Mn)", "starting_structure": "a calculated one from the Alexandria database"}, "values": {"band_gap_eV": 1.8, "gap_type": "indirect", "valence_top_at": "Γ", "conduction_bottom_at": "L", "least_direct_gap_eV": 1.84, "least_direct_gap_at": "near k = (0.67, −0.33, 0.04)", "sizes_of_the_largest_moments_within_atomic_spheres_μB": {"Mn": 4.33}}, "ground_state": {"method": "r²SCAN+U+rVV10", "program": "dft", "energy_above_hull_meV_per_atom": 43, "band_gap_eV": 0.92, "magnetic_order": "ferromagnetic", "kind_of_order_is_decided_in_this_method": false}, "notes_on_the_results": {"notes": ["Both edges belong to the majority spin.", "The remaining notes are on the crystal's structure and ground state.", "The magnetic order is undecided, since the lowest states are too close to rank with confidence.", "The gap depends on the order: in r²SCAN+U+rVV10 and on the same k-points, another state, with a net moment of 3.0 μB per formula unit, has a gap that is 0.06 eV wider."]}, "run_times": {"this_property": ["HSE06 single point with band energies (23 atoms, 16 k-points, bands at 2 k-points, spin-polarised): 3.4 min on 16 vCPUs (Intel Xeon)."]}}